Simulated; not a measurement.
{"material": "amorphous As₂₇Ge₁₉Te₄₀Se₁₄", "nominal_atomic_percent": {"As": 27.0, "Ge": 19.0, "Se": 14.0, "Te": 40.0}, "how_its_cells_were_made": "A learned potential (a NEP) cooled 6 melts of about 100 atoms (starting temperature 1200 K) at 0.7 K/ps, under 0.3 GPa, and another, PET-MAD, annealed them. VASP, in r²SCAN+rVV10 without spin, then relaxed each glass's atoms and volume at 0 K. The melts were cooled under a load, which was chosen to bring six trial glasses near their measured densities. So fast a quench leaves more disorder than a real glass has, and the composition may really crystallise or unmix.", "cell": "Number 2 of 6. One cell's values scatter about the glass's.", "atoms_in_the_cell": {"As": 28, "Ge": 19, "Se": 14, "Te": 41}, "structure": {"method": "A learned potential's quench, last relaxed in r²SCAN+rVV10 by our DFT code.", "cubic_cell_side_angstrom": 14.834, "positions_angstrom": {"As": [[12.02, 9.72, 4.39], [4.61, 11.36, 0.44], [7.42, 1.86, 11.99], [8.17, 13.38, 7.53], [8.73, 12.05, 3.91], [8.89, 11.38, 6.29], [4.53, 2.51, 1.51], [6.84, 12.25, 1.07], [3.73, 3.85, 6.56], [12.48, 7.23, 14.57], [0.15, 13.98, 14.39], [0.07, 9.99, 7.05], [11.74, 9.88, 1.9], [11.5, 5.54, 1.39], [8.45, 5.86, 11.57], [6.73, 10.17, 6.32], [1.81, 10.45, 14.23], [14.45, 7.84, 8.25], [12.83, 4.53, 7.42], [11.0, 1.73, 9.89], [12.47, 6.94, 6.97], [6.32, 12.52, 3.47], [6.09, 8.04, 0.83], [3.33, 3.13, 8.91], [4.2, 0.95, 3.43], [5.13, 7.84, 13.32], [9.18, 8.84, 8.96], [13.82, 8.77, 1.12]], "Ge": [[1.36, 0.22, 1.42], [12.54, 0.03, 8.96], [14.48, 5.86, 14.22], [14.12, 5.73, 3.72], [5.52, 10.27, 13.22], [11.34, 0.95, 14.52], [14.46, 9.49, 4.67], [9.61, 2.11, 7.86], [11.19, 7.45, 9.05], [2.23, 11.8, 12.21], [1.95, 5.0, 11.57], [7.76, 9.98, 1.21], [2.67, 8.24, 13.41], [9.91, 14.5, 10.72], [13.75, 12.86, 3.34], [1.23, 13.57, 9.06], [4.62, 12.71, 7.89], [6.54, 5.76, 2.01], [8.53, 2.82, 0.48]], "Se": [[4.53, 11.64, 11.56], [3.16, 12.02, 6.11], [7.6, 7.69, 10.37], [1.38, 4.5, 9.17], [12.91, 8.94, 9.78], [3.38, 13.96, 2.06], [8.52, 9.65, 3.42], [14.32, 4.77, 12.19], [6.04, 14.11, 6.62], [1.81, 6.58, 0.11], [6.99, 4.61, 14.71], [3.52, 14.18, 9.43], [10.43, 3.06, 13.81], [11.86, 6.57, 3.57]], "Te": [[12.22, 12.35, 1.28], [1.17, 7.45, 4.05], [12.17, 12.18, 5.29], [13.25, 0.61, 6.56], [7.88, 11.17, 12.52], [5.17, 7.34, 5.11], [14.44, 0.54, 3.32], [7.37, 3.12, 8.77], [7.29, 14.37, 10.75], [11.09, 12.65, 9.29], [0.81, 13.85, 6.51], [6.75, 0.28, 3.21], [7.31, 0.72, 14.37], [9.61, 9.65, 14.13], [2.06, 2.61, 0.64], [8.68, 6.85, 14.17], [10.89, 5.54, 10.82], [13.89, 4.19, 1.51], [4.47, 4.64, 3.11], [13.85, 1.48, 13.91], [6.29, 3.5, 6.2], [4.26, 9.39, 2.14], [2.26, 14.32, 12.9], [3.69, 6.42, 7.23], [4.94, 4.71, 10.27], [0.84, 11.2, 10.11], [9.57, 0.2, 6.09], [2.62, 9.52, 6.59], [10.51, 4.03, 6.31], [5.92, 10.66, 8.79], [10.92, 13.71, 12.98], [8.58, 6.04, 3.41], [7.77, 7.85, 6.84], [2.14, 7.69, 10.98], [14.49, 3.86, 5.52], [9.55, 2.94, 2.86], [14.18, 9.87, 13.6], [14.63, 0.37, 10.46], [4.93, 2.68, 12.15], [0.93, 11.24, 3.23], [10.51, 0.35, 2.11]]}}, "density": {"method": "The volume that VASP's r²SCAN+rVV10 gave after the learned potential's quench.", "known_error": "It was about 4% under the measured density in 32 chalcogenide glasses and films.", "g_per_cm3": 4.99}, "thermal_conductivity": {"method": "Calculated by the harmonic theory of Allen and Feldman, in r²SCAN+rVV10 without spin, by our plane-wave PAW DFT code. That relaxed the cell's atoms again at its volume, to 0.003 eV/Å, and found its force constants by perturbation theory, at 300 eV and Γ. They were interpolated to 4×4×4 wavevectors, with the long-ranged forces of the Born charges. A mode's diffusivity sums its couplings to the others by the heat flux, and we gave that sum's delta function a Gaussian's standard deviation of 0.34 meV, which is four spacings of the lower half of the modes. The modes have Bose–Einstein statistics, and the structure is frozen at every temperature. Anharmonicity, the long free paths of sound waves, any electrons' heat and a film's interfaces are left out.", "known_error": "It usually reads low, and it failed its check on changes. For about 35 chalcogenide glasses and films at room temperature, it gave a median of about 0.75 of the measured value, and 0.6 to 1.15 for eight in ten. Most bulk selenides read about 0.7, as did Ge₂Sb₂Te₅, the best-measured film, while one laboratory's films and two Te-rich glasses mostly read high. It followed the changes among bulk Ge–Ga–Se glasses, but among like tellurides it did worse than assuming none. Other temperatures are unchecked, and many such glasses soften or crystallise below 600 K.", "at_300_k_w_per_m_k": 0.126, "along_x_y_and_z_at_300_k_w_per_m_k": [0.133, 0.121, 0.123], "by_temperature_w_per_m_k": {"100 K": 0.116, "150 K": 0.122, "200 K": 0.124, "250 K": 0.125, "300 K": 0.126, "400 K": 0.126, "500 K": 0.127, "600 K": 0.127}}, "dielectric_response": {"method": "Perturbation theory in r²SCAN+rVV10 by our DFT code, on one shifted k-point, with the ions' part from the harmonic modes at Γ. One soft mode can dominate that part in a cell.", "known_error": "These weren't checked against measurements, and defect levels in a quenched cell's gap can inflate them. In 99 chalcogenide cells the electronic constant was a median 6% above that of a method in VASP, and the static one 9%. In this cell, the program warned that the k-points may be too few for this response.", "electronic_dielectric_constant": 12.3, "static_dielectric_constant": 17.5, "mean_born_charges_e": {"As": 0.27, "Ge": 2.12, "Se": -1.6, "Te": -0.62}}, "run_times": ["r²SCAN+rVV10 relaxation, perturbation theory with a field and Allen–Feldman sums in our DFT code (102 atoms): 3,187 s on 16 vCPUs (AMD EPYC)."]}